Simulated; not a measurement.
{"formula": "Rb2TlCd2F7", "space_group": "I4/mmm", "property": "spin–orbit splittings at the band edges", "method": {"name": "r²SCAN with spin–orbit coupling", "program": "dft", "known_error": "In our tests on 11 semiconductors with no atom heavier than tellurium, r²SCAN's split-off energies were typically 5% under the measured ones (in Carrier and Wei, arXiv:cond-mat/0403409), while its gaps are usually too narrow, and its spin splittings have had only one test against measurement (Sakano et al., arXiv:1205.3005)."}, "notes": ["The bands, and so the gap, were made self-consistent with spin–orbit coupling, with no atom moved.", "The crystal has an inversion, which with time reversal keeps every level twofold, so no band's spins are split.", "Coordinates of k are in the reciprocal axes of the conventional cell.", "The remaining notes are on the crystal's structure and ground state.", "Without spin–orbit coupling, the gap in r²SCAN of a halide of Tl or Pb is typically about 10% too narrow."], "values": {"r²SCAN_gap_without_the_coupling_eV": 4.59, "r²SCAN_gap_with_the_coupling_eV": 4.5, "valence_top_at": "near k = (0.5, 0.5, 0.25)", "conduction_bottom_at": "zone-boundary point k = (0, 0, 1)", "valence_spin_splitting_meV": 0, "valence_spin_splitting_coefficient_α_eV_Å": 0, "conduction_spin_splitting_meV": 0, "conduction_spin_splitting_coefficient_α_eV_Å": 0}, "structure": {"cell": {"a": 4.414, "c": 22.635}, "sites": [["Rb", "4e", 0, 0, 0.1845], ["Tl", "2a", 0, 0, 0], ["Cd", "4e", 0, 0, 0.4022], ["F", "2b", 0, 0, 0.5], ["F", "4e", 0, 0, 0.305], ["F", "8g", 0, 0.5, 0.096]], "relaxed_in": "r²SCAN", "starting_structure": "a calculated one from the Alexandria database"}, "ground_state": {"method": "r²SCAN", "program": "dft", "energy_above_hull_meV_per_atom": 22, "magnetic_order": "none"}, "notes_on_the_results": {"notes": ["Without the coupling, the valence edge at the zone-boundary point k = (0.5, 0.5, 0.5) has three levels within 48 meV. With it, the second pair of levels there lies 1.1 meV lower than the first, and the third 50 meV lower. The closest fit to one threefold level has a split-off energy of 1.0 meV. That doesn't count as a value, since unrelated levels can fit so small an energy by chance.", "Without the coupling, the conduction edge isn't a threefold level that lies clear of the other bands, so it gets no split-off energy."]}, "run_times": {"this_property": ["r²SCAN+SOC single point with band energies (12 atoms, 49 k-points, with a search for the band edges over many further k-points): 14 s on 16 vCPUs (Intel Xeon)."]}}